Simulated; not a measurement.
{"formula": "Au12In5Si2", "space_group": "C2/m", "property": "Mössbauer parameters", "of": {"nucleus": "197Au"}, "method": {"name": "r²SCAN", "program": "dft", "known_error": "Those of linear gold(I) were 11 to 38% too small, and those of square-planar gold(III) up to 1.9 mm/s off, most of all where the measured one is near zero."}, "notes": ["Spin–orbit coupling is left out, which can move the gradients at and beside Au and In. In our tests it moved some heavy elements' by next to nothing, and Bi's in Bi₂Se₃ by over half.", "Where the asymmetry is near 1, the signs and Vzz's axis say little."], "caution": "Some of these results are doubtful; see the notes after them.", "values": {"sites": {"Au1": {"isomer_shift_mm_per_s": null, "quadrupole_splitting_mm_per_s": 1.29, "Vzz_1e21_V_per_m2": 11.2, "asymmetry": 0.73, "Vzz_axis": "at 59° to its shortest bond (to Si)"}, "Au2": {"isomer_shift_mm_per_s": null, "quadrupole_splitting_mm_per_s": 0.85, "Vzz_1e21_V_per_m2": 8.0, "asymmetry": 0.16, "Vzz_axis": "towards a neighbouring In"}, "Au3": {"isomer_shift_mm_per_s": null, "quadrupole_splitting_mm_per_s": 1.71, "Vzz_1e21_V_per_m2": 15.4, "asymmetry": 0.56, "Vzz_axis": "at 84° to its shortest bond (to Si)"}, "Au4": {"isomer_shift_mm_per_s": null, "quadrupole_splitting_mm_per_s": 1.47, "Vzz_1e21_V_per_m2": 12.3, "asymmetry": 0.9, "Vzz_axis": "at 82° to its shortest bond (to Si)"}}}, "structure": {"cell": {"a": 12.343, "b": 8.869, "c": 7.066, "beta": 106.77}, "sites": [["Au", "4i", 0.1223, 0, 0.5736], ["Au", "4i", 0.4924, 0, 0.6994], ["Au", "8j", 0.1218, 0.2272, 0.2623], ["Au", "8j", 0.1501, 0.2427, 0.8419], ["In", "2a", 0, 0, 0], ["In", "4i", 0.2847, 0, 0.3634], ["In", "4i", 0.3247, 0, 0.9053], ["Si", "4h", 0, 0.2397, 0.5]], "relaxed_in": "r²SCAN", "starting_structure": "a calculated one from the Alexandria database"}, "ground_state": {"method": "r²SCAN", "program": "dft", "energy_above_hull_meV_per_atom": 52, "magnetic_order": "none"}, "notes_on_the_results": {"notes": ["The parameters are for atoms at rest. Velocities are for the γ ray of 77.3 keV. The splitting has the sign of eQVzz, for the ground level's tabulated quadrupole moment Q of +547 mb (Stone, IAEA, INDC(NDS)-0833, 2021). A site's number counts its element's sites in the structure's order.", "At Au1 the isomer shift comes out as +1.72 mm/s.", "At Au2 the isomer shift comes out as +1.09 mm/s.", "At Au2, a coarser mesh of k-points changes the quadrupole splitting by 0.06 mm/s.", "At Au3 the isomer shift comes out as +2.31 mm/s.", "At Au4 the isomer shift comes out as +1.24 mm/s.", "By Löwdin's projections in the DFT code, Au1's d orbitals hold 9.65 electrons, and dxy + dx²−y² − (dxz + dyz)/2 − dz² is −0.01, with z along the axis of Vzz; Au3's d orbitals hold 9.68 electrons, and dxy + dx²−y² − (dxz + dyz)/2 − dz² is −0.07, with z along the axis of Vzz; Au4's d orbitals hold 9.67 electrons, and dxy + dx²−y² − (dxz + dyz)/2 − dz² is −0.05, with z along the axis of Vzz. These counts move charge from anions to cations, so they compare only between sites with like neighbours, and to about 0.03 electron. A positive imbalance makes Vzz more positive, but uneven p orbitals, which aren't counted, often outweigh it.", "The isomer shift is against a source in Pt, from the density at the nucleus by a straight line that is fitted to the measured shifts of 12 sites. It misses those by nearly a fifth of their range, so the shift isn't given as a value."]}, "run_times": {"this_property": ["r²SCAN single point with electric field gradients (19 atoms, 539 k-points): 62 s on 16 vCPUs (Intel Xeon).", "r²SCAN single point with electric field gradients on a coarser k-mesh as a check (19 atoms, 288 k-points): 2.2 min on 16 vCPUs (Intel Xeon).", "r²SCAN single point (19 atoms, 288 k-points): 66 s on 16 vCPUs (Intel Xeon).", "Together these used 70 vCPU-minutes."]}}